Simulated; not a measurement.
{"step": "CH3CCHNCH3* → CH3NCHCCH2* + H*", "face": "θ-CuAl₂(101)", "about": "Part of a network of reactions for the thermal atomic layer deposition of CuAl2 on itself. The slab was cut from the crystal at rev-vdW-DF2's lattice (a = 6.044, c = 4.870 Å), and is 6.3 Å thick, with its lowest 42% of atoms held and Al and Cu outermost. In rev-vdW-DF2 its surface energy is 20% above that of the lowest face that was tried, (001), at chemical potentials midway between those of the film's equilibria with its two neighbouring solids. In rev-vdW-DF2's tests of this slab with Cl, CO and an adatom, a finer k-mesh than the energies' moved an energy of adsorption by up to 0.03 eV (2.5%), a wider cell (where the site was the same) by 0.01 eV (1.1%), and more held layers by 0.11 eV (10.4%), where the percentages are of those energies' mean size. By rev-vdW-DF2's static energies this ending would take up more Al even at the film's Al-poor limit, so a lone fragment here binds to a face that would probably be partly covered. The film is taken to be this form of the crystal, though it may grow in another, or be amorphous.", "method": "Plane-wave PAW DFT in our DFT code. rev-vdW-DF2 made the structures and vibrations, from starts that learned potentials proposed, and r²SCAN+rVV10, optB88-vdW and RPBE are single points on those structures. optB88-vdW is close kin to rev-vdW-DF2, so their agreement shows little, and RPBE has no dispersion, so it binds large fragments too weakly. A star marks what is adsorbed. Each fragment is alone in its cell on a clean face, where a film that grows is crowded and rough. Energies are electronic, with no zero-point energy unless they say so. The slab is Al48Cu24, with its lowest 30 atoms held, in a cell of 1.41 nm² by 22.5 Å, with a dipole correction. Its k-mesh is 2×2 shifted for structures and 3×3 shifted for energies, which are extrapolated from a Gaussian smearing of 0.2 eV. Each energy had a search for lower electronic states. rev-vdW-DF2's also tested for a magnet, and the other methods have spin only where it found one. Wavenumbers are with the slab held still, so by the reduced mass the stretch of a bond to one of its atoms is too low, by up to about half where that atom is much the lighter. Reactants and products are each at their lowest found, and apart, from runs that aren't among those timed here. Atoms count as bonded within 1.22 times the sum of their covalent radii plus 0.1 Å, and hollows of different stacking aren't told apart.", "search": "The learned potential PET-MAD began 18 scans and 40 guesses with the bonds half made, and refined the lowest, which it also tried at 24 other places. Another learned potential climbed from 32 copies of the lowest tops. DFT tried 3 of the lowest paths, and a lower one may exist. Moves between sites and conformers are taken to be faster than the step. One calculator jumped between all these structures, which is the likely cause of any warning on its trajectory's energy.", "known_errors": ["Against 15 barriers of small molecules on Ru, Rh, Ir and NiAl, derived from measurements (three are those of functionals that match molecular beams, one of them RPBE), the mean absolute error was 0.41 eV (46% of the mean size) in rev-vdW-DF2, 0.50 (55%) in r²SCAN+rVV10, 0.35 (39%) in optB88-vdW and 0.16 (18%) in RPBE. On average rev-vdW-DF2 put the 7 from the gas 0.56 eV (77%) too low, the 5 splittings on the surface 0.29 eV (31%) too low and the 3 recombinations 0.28 eV (22%) too high. In rev-vdW-DF2, 29 differences between them of over 0.2 eV (0.87 on average) were 58% off, and 86% had the right sign. So rev-vdW-DF2 missed our pass mark (0.2 eV and 25%, with differences under 50% off and 85% right in sign). RPBE met it. Trends between faces are barely tested. No measured case had a halogen, a precursor or a large ligand, or was on Mo or a silicide.", "A random 162 steps were searched again on PET-MAD alone, about three times as hard and from another seed. In rev-vdW-DF2 its top was over 0.1 eV lower (about 14% of a typical barrier) in 24, and that much higher in 11. Only 10 of the lower ones were converged saddles that lead to the products, and those were at most 0.5 eV lower.", "As a test of the program alone, VASP made r²SCAN+rVV10 single points on the same structures for 1099 steps of smaller fragments without spin. Its barriers differed from our DFT code's by a mean 0.004 eV (0.6% of their mean size), and by at most 0.03."], "outcome": "The top is a saddle that was converged on DFT's forces, with a negative curvature along its mode. DFT relaxations from its two sides gave the structures before and after it. Those could stop at 0.05 eV/Å, so either may be a shelf and no true minimum.", "top_above_the_reactants_eV": {"rev-vdW-DF2": 1.34, "r²SCAN+rVV10": 1.33, "optB88-vdW": 1.32, "RPBE": 1.41, "range": "0.09 eV, 7% of their mean size (0.02 eV without RPBE)"}, "reaction_energy_eV": {"rev-vdW-DF2": 0.13, "r²SCAN+rVV10": 0.0, "optB88-vdW": 0.12, "RPBE": 0.22, "range": "0.22 eV, 187% of their mean size (0.13 eV without RPBE)", "signs": "too near zero to tell"}, "rates": {"about": "By transition-state theory, at kT/h over the highest in free energy of the top and the two sides, with no tunnelling, diffusion or count of equivalent paths. Where two fragments meet, a constant is per site, and is to be multiplied by both coverages. The adsorbate's atoms vibrate harmonically on a rigid slab, with imaginary modes and those under 50 cm⁻¹ raised to that, which understates the entropy of what is loosely bound.", "°C": [200, 300, 400], "forward": {"rev-vdW-DF2_zero_point_change_to_the_top_eV": -0.17, "rev-vdW-DF2_prefactor_over_the_top_at_300_°C_per_s": "1.4e+13", "log10_rate_constant_per_s": {"rev-vdW-DF2": [0.6, 2.8, 4.4], "r²SCAN+rVV10": [0.7, 2.9, 4.5], "optB88-vdW": [0.9, 3.1, 4.6], "RPBE": [-0.1, 2.3, 3.9], "range": [1.0, 0.8, 0.7], "range_without_RPBE": [0.3, 0.3, 0.2]}}, "backward": {"rev-vdW-DF2_zero_point_change_to_the_top_eV": -0.02, "rev-vdW-DF2_prefactor_over_the_top_at_300_°C_per_s": "3.0e+13", "log10_rate_constant_per_s": {"rev-vdW-DF2": [0.7, 3.0, 4.6], "r²SCAN+rVV10": [-0.6, 1.9, 3.7], "optB88-vdW": [0.9, 3.2, 4.7], "RPBE": [0.9, 3.2, 4.8], "range": [1.5, 1.3, 1.1], "range_without_RPBE": [1.5, 1.3, 1.0]}}}, "in_rev-vdW-DF2": {"apart": {"CH3CCHNCH3*": "C to 1 Al and 1 Cu; N to 1 Al", "CH3NCHCCH2*": "C to 1 Al; C to 1 Al and 1 Cu; N to 1 Al", "H*": "H to 1 Al and 1 Cu"}, "along_the_path": {"before": {"eV_against_the_top_on_the_structures_mesh": -1.25, "parting_C1–H3_Å": 1.1, "bonded": "C to 1 Al and 1 Cu; N to 1 Al"}, "top": {"eV_against_the_top_on_the_structures_mesh": 0.0, "parting_C1–H3_Å": 1.93, "bonded": "H to 1 Al; C to 1 Al and 1 Cu; N to 1 Al"}, "after": {"eV_against_the_top_on_the_structures_mesh": -0.4, "parting_C1–H3_Å": 3.46, "bonded": "H to 1 Al and 1 Cu; C to 1 Al and 1 Cu; N to 1 Al"}}, "at_the_top": {"bonds_to_the_slab_Å": {"H3–Al(s)": [1.66], "C5–Al(s)": [2.13], "C5–Cu(s)": [2.15], "N8–Al(s)": [1.95]}, "own_bonds_Å": {"C1–C5": 1.4, "C5–C6": 1.43, "C6–N8": 1.32, "N8–C9": 1.46}, "bader_charge_e": -1.56, "bader_charges_e": {"C1": -0.07, "C5": -0.6, "C6": 0.56, "N8": -1.39, "C9": 0.32}, "work_function_eV": {"clean": 4.6, "with_it": 3.89}, "d_band_centre_of_the_bonded_atoms_when_clean_eV": -3.3, "largest_move_of_a_slab_atom_Å": 0.33, "wavenumbers_cm-1": "620i 47 83 114 141 209 226 230 280 331 342 486 527 570 743 928 956 990 1015 1095 1106 1199 1275 1359 1384 1419 1444 1447 1504 1541 2929 2938 2981 2992 3013 3063", "structure_Å": "C1 0.00 0.00 1.86; H2 0.03 -0.12 2.95; H3 -0.33 -1.88 1.56; H4 0.94 -0.23 1.35; C5 -1.00 0.76 1.24; C6 -1.95 1.36 2.12; H7 -1.79 1.25 3.21; N8 -3.00 2.07 1.76; C9 -3.83 2.68 2.80; H10 -4.85 2.28 2.76; H11 -3.91 3.77 2.62; H12 -3.41 2.50 3.79; Al(s) -0.70 -2.02 -0.04; Al(s) -0.25 1.67 -0.53; Cu(s) -2.16 -0.04 -0.38; Al(s) -3.55 2.30 -0.10"}}, "doubts": ["Some of these results are doubtful; see the notes after them."], "notes_on_the_results": {"doubts": ["CH3CCHNCH3* moves an atom of the slab by 0.83 Å, so it doesn't simply lie on the face as that was cut."]}, "run_times": ["a search for a fragment's poses with the learned potential PET-MAD (84 atoms): 952 s on 16 vCPUs (Intel Xeon).", "a search for a step's saddles with the learned potential PET-MAD (84 atoms): 911 s on 16 vCPUs (AMD EPYC).", "rev-vdW-DF2 search for a saddle and its ends in our DFT code, with the learned potential PET-MAD choosing the steps (84 atoms): 653 s on 16 vCPUs (AMD EPYC).", "rev-vdW-DF2 relaxation of a slab in our DFT code (72 atoms): 53 s on 16 vCPUs (Intel Xeon).", "rev-vdW-DF2 single point on a slab in our DFT code, with a search for lower electronic states, 3 runs (72 to 84 atoms): 18 to 823 s each on 16 vCPUs (AMD EPYC, Intel Xeon).", "r²SCAN+rVV10 single point on a slab in our DFT code, with a search for lower electronic states, 2 runs (72 to 84 atoms): 105 to 152 s each on 16 vCPUs (AMD EPYC, Intel Xeon).", "optB88-vdW single point on a slab in our DFT code, with a search for lower electronic states, 2 runs (72 to 84 atoms): 28 to 39 s each on 16 vCPUs (AMD EPYC).", "RPBE single point on a slab in our DFT code, with a search for lower electronic states, 2 runs (72 to 84 atoms): 21 to 37 s each on 16 vCPUs (AMD EPYC).", "searches for saddles and their ends with a learned potential, and not DFT (84 atoms): 42 s on one shared H100.", "rev-vdW-DF2 force constants of an adsorbate by finite differences in our DFT code, 2 runs (84 atoms): 475 to 499 s each on 16 vCPUs (AMD EPYC)."]}